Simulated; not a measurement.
{"formula": "Sc3Cu4Ge2Si2", "space_group": "Immm", "property": "relaxed structure and formation energy", "method": {"name": "r²SCAN", "program": "dft", "known_error": "On alloys and other crystals with few anions or none in our tests, it missed measured formation enthalpies by 0.05 eV per atom and volumes by 1.5% on average. Its competing phases and elements may have used any of our builds. Put on one zero, their energies agreed within 0.13 meV per atom in nine of ten, but about one magnetic run in fifty ended in another state."}, "notes": ["A learned potential took the relaxation's first steps, and DFT finished it. No distortion of lower symmetry was looked for, except any that an order of spins or orbitals brings, so the crystal may be unstable against one.", "The hull is built from a list of measured and predicted phases of these elements, in the same method. Most of those were relaxed by a learned potential and then loosely by DFT, which in a few left the potential's cell as it was.", "In our tests the cohesive energies of 22 transition metals missed by 0.4 eV per atom on average, and a compound carries its elements' errors in proportion.", "The states at the Fermi level are averaged over about 0.1 eV.", "A label such as Sc1 counts that element's sites, in the structure's order.", "The formation energy is relative to hcp Sc (ferromagnetic in r²SCAN, unlike the real metal; the moments lower that metal by about 40 meV per Sc atom), fcc Cu, diamond Ge and diamond Si.", "Our list of phases has no other structure of this formula, so none was compared."], "structure": {"cell": {"a": 3.954, "b": 6.444, "c": 13.167}, "sites": [["Sc", "2a", 0, 0, 0], ["Sc", "4j", 0.5, 0, 0.3726], ["Cu", "8l", 0, 0.3061, 0.3232], ["Ge", "4h", 0, 0.1948, 0.5], ["Si", "4i", 0, 0, 0.2166]], "relaxed_in": "r²SCAN", "before_relaxation": {"source": "a calculated one from the Open Quantum Materials Database", "space_group": "Immm", "cell": {"a": 3.974, "b": 6.493, "c": 13.258}, "sites": [["Sc", "2a", 0, 0, 0], ["Sc", "4j", 0.5, 0, 0.3732], ["Cu", "8l", 0, 0.3061, 0.3238], ["Ge", "4h", 0, 0.1952, 0.5], ["Si", "4i", 0, 0, 0.217]]}}, "values": {"formation_energy_eV_per_atom": -0.651, "energy_above_hull_meV_per_atom": 0, "cohesive_energy_eV_per_atom": 4.72, "band_gap_eV": 0.0, "states_at_fermi_level_per_eV_per_atom": 0.18, "unenhanced_sommerfeld_coefficient_mJ_per_K2_per_mol_of_atoms": 0.42, "density_g_per_cm3": 5.84, "volume_Å3_per_atom": 15.25, "magnetic_order": "none", "dimensions_of_bonding": 3, "is_polar": false, "nearest_neighbours_Å": {"Cu–Si": 2.4, "Cu–Ge": 2.44, "Sc–Ge": 2.79, "Sc–Si": 2.85}, "neighbours": {"Sc1": "4 Ge at 2.79 Å, 2 Si at 2.85 Å, 8 Cu at 3.30 Å and 4 Sc at 3.63 Å", "Sc2": "2 Si at 2.85 Å, 6 Cu at 2.87 Å, 4 Ge at 2.88 Å and 3 Sc (1 at 3.35 and 2 at 3.63 Å) [2 more Si at 3.43 Å]", "Cu": "3 Si (2 at 2.40 and 1 at 2.42 Å), 1 Ge at 2.44 Å, 3 Cu (1 at 2.50 and 2 at 2.85 Å) and 5 Sc (3 at 2.87 and 2 at 3.30 Å)", "Ge": "2 Cu at 2.44 Å, 1 Ge at 2.51 Å and 6 Sc (2 at 2.79 and 4 at 2.88 Å)", "Si": "6 Cu (4 at 2.40 and 2 at 2.42 Å) and 3 Sc at 2.85 Å"}, "shortest_distances_of_other_pairs_Å": {"Si–Si": 3.88, "Ge–Si": 3.94}, "lowest_mixture_of_other_formulas": [{"formula": "Sc3Cu4Ge4", "space_group": "Immm", "share_of_atoms": 0.5, "formation_energy_eV_per_atom": -0.614, "structure_is_from": "the Materials Project"}, {"formula": "Sc3Cu4Si4", "space_group": "Immm", "share_of_atoms": 0.5, "formation_energy_eV_per_atom": -0.652, "structure_is_from": "the Materials Project"}], "energy_above_that_mixture_meV_per_atom": -17}, "notes_on_the_results": {"notes": ["The relaxed crystal is itself among the listed phases, one from OQMD.", "No lower state came from starting with parallel spins."]}, "run_times": {"relaxation_and_ground_state": ["The learned potential PET-MAD, first guess at the structure, which DFT may not use (11 atoms): 16 s on 4 vCPUs (AMD EPYC).", "r²SCAN single point, 5 runs (11 atoms): from 12 s (192 k-points, light settings) to 25 s (540 k-points) on 4 vCPUs (AMD EPYC), summing to 89 s.", "r²SCAN relaxation (11 atoms, 240 k-points, 5 steps): 10 s on 16 vCPUs (AMD EPYC).", "r²SCAN single point with band energies (11 atoms, 240 k-points, bands at 210 k-points): 14 s on 16 vCPUs (AMD EPYC).", "Together these used 13 vCPU-minutes."]}}